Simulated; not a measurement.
{"formula": "Ag2Au9Ge", "space_group": "P4/mmm", "property": "plasma frequency and Fermi velocity", "method": {"name": "r²SCAN", "program": "The DFT code and BoltzTraP2 26.3.1", "known_error": "In our tests on 28 metals, its plasma frequencies missed the measured ones by 13% in the median and were mostly too high, most of all in the magnets Fe and FeSn, at 1.7 and 2.6 times the measured."}, "notes": ["BoltzTraP2 interpolated the bands from 1598 irreducible k-points. The sums over the Fermi surface are at 300 K, without spin–orbit coupling. The plasma frequency is Drude's, unscreened. All electrons are taken to have one mean free path λ, which isn't calculated. Correlations that make electrons heavier are left out."], "values": {"plasma_frequency_eV": 5.74, "rms_fermi_velocity_1e5_m_per_s": 7.81, "resistivity_times_mean_free_path_1e-16_ohm_m2": 12.8, "lowest_plasma_frequency_eV": 5.52, "highest_plasma_frequency_eV": 5.84, "resistivity_times_mean_free_path_along_best_axis_1e-16_ohm_m2": 12.5, "resistivity_times_mean_free_path_along_worst_axis_1e-16_ohm_m2": 13.5}, "structure": {"cell": {"a": 4.108, "c": 12.491}, "sites": [["Ag", "2g", 0, 0, 0.3344], ["Au", "1c", 0.5, 0.5, 0], ["Au", "2e", 0, 0.5, 0.5], ["Au", "2h", 0.5, 0.5, 0.3347], ["Au", "4i", 0, 0.5, 0.1682], ["Ge", "1a", 0, 0, 0]], "relaxed_in": "r²SCAN", "starting_structure": "a calculated one from the Alexandria database"}, "ground_state": {"method": "r²SCAN", "program": "dft", "energy_above_hull_meV_per_atom": 60, "magnetic_order": "none"}, "notes_on_the_results": {"notes": ["The plasma frequency is 5.84 eV in the ab plane and 5.52 along c, with a root mean square of 5.74. On their own k-mesh, these sums have 0.36 states per eV and atom at the Fermi level.", "The resistivity times λ is 12.5 × 10⁻¹⁶ Ω m² in the ab plane and 13.5 along c, with a harmonic mean of 12.8."]}, "run_times": {"this_property": ["r²SCAN single point with band energies (12 atoms, 196 k-points, bands at 50 k-points): 22 s on 4 vCPUs (AMD EPYC).", "r²SCAN single point with band energies, 10 runs (12 atoms, 196 k-points): from 7 s (bands at 110 k-points) to 46 s (bands at 533 k-points) on 16 vCPUs, summing to 3.9 min.", "BoltzTraP2, band interpolation and Boltzmann transport, 5 runs (12 atoms, 7 bands): from 9 s (110 irreducible k-points) to 31 s (1,598 irreducible k-points) on 4 vCPUs (AMD EPYC), summing to 81 s.", "Together these used 69 vCPU-minutes."]}}